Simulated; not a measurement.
{"formula": "MgAl2TiO6", "space_group": "R3", "property": "point defect", "of": {"defect": "Co on Mg's site"}, "method": {"name": "HSE06 supercell at one k-point, with the atoms held where r²SCAN left them after a search in PBEsol, and corrected for its size", "program": "VASP 6.6.1, with our DFT code for the band gap and the permittivities, and pydefect 0.10.1 for the correction", "known_error": "Twelve levels of V to Ni in five semiconductors, none an oxide or halide, lay 0.2 eV too near the valence band on average and up to 0.75."}, "notes": ["Charges from +3 to −1 were calculated, in a supercell of 80 atoms whose images lie 9.8 Å apart. There, at one mean-value k-point, away from Γ, VASP relaxed 23 defect structures with PBEsol, and then, with r²SCAN, the best at each charge that the defect held. A relaxation stops, often at its first step in the second functional, once it is predicted to gain under 4 meV more in the first or 8 meV in the second, and that gain is counted. One that runs out of steps may have up to 50 meV left. The size correction (after Kumagai and Oba) uses a static permittivity of 13.8 to 15.0 by axis.", "VASP then ran HSE06 on five of the defect's structures and on the perfect cell, with the atoms held. Those are the states that were stable in r²SCAN or might become so, with any other spin that lay lowest in PBEsol but that neither of the two could hold, and the hybrid hasn't tested any other charge. The valence-band top is the perfect cell's highest level, moved by r²SCAN's step from its k-point to the true top, and the gap of 5.2 eV is HSE06's by our DFT code.", "Where Co has a partly filled d or f shell, its levels are less sure, since its structures and spins come from semilocal functionals, and a hybrid too can misplace such a shell.", "Only the nearest neighbours are listed, so longer bonds may be left out.", "The remaining notes are on the crystal's structure and ground state.", "In a wide-gap oxide of Ti, V, Nb, Ta, Mo or W, the gap in r²SCAN is typically 0 to 15% below the measured edge of absorption, by our tests."], "caution": "Some of these results are doubtful; see the notes after them.", "values": {"host_band_gap_eV": 5.24, "stable_charges": [2, 1, 0, -1], "transition_levels": [{"charges": "+2/+1", "above_valence_band_eV": 0.67, "below_conduction_band_eV": 4.57}, {"charges": "+1/0", "above_valence_band_eV": 1.79, "below_conduction_band_eV": 3.45}, {"charges": "0/-1", "above_valence_band_eV": 5.02, "below_conduction_band_eV": 0.22}]}, "structure": {"cell": {"a": 4.918, "c": 13.263}, "sites": [["Mg", "3a", 0, 0, 0], ["Al", "3a", 0, 0, 0.2132], ["Al", "3a", 0, 0, 0.7088], ["Ti", "3a", 0, 0, 0.5036], ["O", "9b", 0.03, 0.3474, 0.7814], ["O", "9b", 0.0552, 0.7004, 0.2782]], "relaxed_in": "r²SCAN", "starting_structure": "a calculated one from the Alexandria database"}, "ground_state": {"method": "r²SCAN", "program": "our DFT code", "energy_above_hull_meV_per_atom": 46, "magnetic_order": "none"}, "notes_on_the_results": {"notes": ["As the Fermi level rises through the gap, the defect's charge goes from +2 to +1, then 0, then −1. (+2/+1) lies 0.67 eV above the valence-band top and 4.57 eV below the conduction-band bottom. (+1/0) lies 1.79 eV above the valence-band top and 3.45 eV below the conduction-band bottom. (0/−1) lies 5.02 eV above the valence-band top and 0.22 eV below the conduction-band bottom.", "Counting from the valence-band top, the study from r²SCAN's energies, in the same gap, has (+3/+2) at 0.42 eV; (+2/+1) at 1.22 eV; (+1/0) at 2.49 eV; (0/−1) at 4.59 eV.", "At a charge of +1, it has 6 O at 1.96 Å, where Mg had 6 O at 2.00 to 2.16 Å. At a charge of 0, with three unpaired electrons and 92% of the atoms' spin on one Co, it has 6 O at 2.00 to 2.18 Å, where Mg had 6 O at 2.00 to 2.16 Å. At a charge of +2, with one unpaired electron and 83% of the atoms' spin on one Co, it has 6 O at 1.88 to 1.96 Å, where Mg had 6 O at 2.00 to 2.16 Å. At a charge of −1, with two unpaired electrons and 70% of the atoms' spin on one Co, it has 6 O at 2.06 to 2.13 Å, where Mg had 6 O at 2.00 to 2.16 Å.", "At a charge of +3, HSE06 leaves a force of 1.3 eV/Å, net of any in the perfect cell, on an atom of a localised state that misses being stable by 0.30 eV, so that state might gain up to some tenths of an eV by relaxing.", "In the study in r²SCAN, the last electron at a charge of −1 is bound hardly more deeply, if at all, than one that traps itself in the perfect crystal, which gains 0.86 eV with its self-interaction avoided. So it may belong or pass to the host, and that charge may not be stable. In such a compound of Ti, HSE06's gap may be too wide as well as too narrow, and the levels' depths err with it."]}, "run_times": {"this_property": ["Our DFT code, r²SCAN single point (10 atoms, 100 k-points): 6 s on 4 vCPUs (Intel Xeon).", "Our DFT code, HSE06 single point with band energies (10 atoms, 4×4×4 k-mesh, bands at 2 k-points): 18 s on 16 vCPUs (Intel Xeon).", "Our DFT code, r²SCAN single point with band energies (10 atoms, 6×6×6 k-mesh, bands at 4 k-points): 11 s on 4 vCPUs (Intel Xeon).", "Our DFT code, r²SCAN DFPT Γ-point phonons, permittivity and Born charges with their ground state (10 atoms, 100 k-points, further k-points of its own for the field's response): 15 s on 16 vCPUs (Intel Xeon).", "pydefect, finite-size charge corrections, 30 runs: 1 to 3 s each on 4 vCPUs, summing to 64 s.", "Its runs, timed or not, include those on the perfect crystal, and the semilocal search for the defect's structures."]}}